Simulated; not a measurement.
{"formula": "BaLaAgTeS2", "space_group": "Cmcm", "property": "electric field gradients and quadrupole couplings", "method": {"name": "r²SCAN+rVV10", "program": "dft", "known_error": "In our tests on 74 crystals, 83 quadrupole couplings of various elements lay typically 10% from the measured ones, and within 25% four times in five, though small ones can be far off."}, "notes": ["The gradients are for atoms at rest. Vzz is the tensor's principal value of largest size. A coupling is the size of eQVzz/h, for the isotope's tabulated quadrupole moment Q (Stone, IAEA, INDC(NDS)-0833, 2021).", "Spin–orbit coupling is left out, which can move the gradients at and beside Te. In our tests it moved some heavy elements' by next to nothing, and Bi's in Bi₂Se₃ by over half.", "The remaining notes are on the crystal's structure and ground state.", "r²SCAN+rVV10 puts Cu's and Ag's filled d levels too high, so such a compound's gap is typically 0.6 to 1.1 eV too narrow, and can close."], "caution": "Some of these results are doubtful; see the notes after them.", "structure": {"cell": {"a": 4.296, "b": 14.664, "c": 11.53}, "sites": [["Ag", "4c", 0, 0.4837, 0.25], ["Ba", "4c", 0, 0.784, 0.25], ["La", "4a", 0, 0, 0], ["Te", "4c", 0, 0.1028, 0.25], ["S", "8f", 0, 0.3785, 0.0751]], "relaxed_in": "r²SCAN+rVV10", "starting_structure": "a calculated one from the Open Quantum Materials Database"}, "values": {"sites": {"Ag": {"Vzz_1e21_V_per_m2": 3.43, "asymmetry": 0.22}, "Ba": {"Vzz_1e21_V_per_m2": -4.96, "asymmetry": 0.38, "isotope": "137Ba", "quadrupole_coupling_size_MHz": 28.3, "highest_NQR_line_MHz": 14.5}, "La": {"Vzz_1e21_V_per_m2": 7.11, "asymmetry": 0.99, "isotope": "139La", "quadrupole_coupling_size_MHz": 35.4, "highest_NQR_line_MHz": 6.8}, "Te": {"Vzz_1e21_V_per_m2": -13.1, "asymmetry": 0.17}, "S": {"Vzz_1e21_V_per_m2": 5.54, "asymmetry": 0.17, "isotope": "33S", "quadrupole_coupling_size_MHz": 9.29, "highest_NQR_line_MHz": 4.67}}}, "ground_state": {"method": "r²SCAN+rVV10", "program": "dft", "energy_above_hull_meV_per_atom": 91, "magnetic_order": "none"}, "notes_on_the_results": {"notes": ["Where the asymmetry is near 1, Vzz's sign and axis say little."]}, "run_times": {"this_property": ["r²SCAN+rVV10 single point with electric field gradients (12 atoms, 120 k-points): 35 s on 4 vCPUs (AMD EPYC)."]}}